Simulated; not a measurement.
{"formula": "Mg2Ru5SiP2", "space_group": "P4/mbm", "property": "plasma frequency and Fermi velocity", "method": {"name": "r²SCAN", "program": "The DFT code and BoltzTraP2 26.3.1", "known_error": "In our tests on 28 metals, its plasma frequencies missed the measured ones by 13% in the median and were mostly too high, most of all in the magnets Fe and FeSn, at 1.7 and 2.6 times the measured."}, "notes": ["BoltzTraP2 interpolated the bands from 1296 irreducible k-points. The sums over the Fermi surface are at 300 K, without spin–orbit coupling. The plasma frequency is Drude's, unscreened. All electrons are taken to have one mean free path λ, which isn't calculated. Correlations that make electrons heavier are left out."], "structure": {"cell": {"a": 9.63, "c": 3.005}, "sites": [["Mg", "4g", 0.1716, 0.6716, 0], ["Ru", "2c", 0, 0.5, 0.5], ["Ru", "8j", 0.0731, 0.2008, 0.5], ["Si", "2a", 0, 0, 0], ["P", "4g", 0.3683, 0.8683, 0]], "relaxed_in": "r²SCAN", "starting_structure": "a calculated one from the Alexandria database"}, "values": {"plasma_frequency_eV": 3.52, "rms_fermi_velocity_1e5_m_per_s": 3.81, "resistivity_times_mean_free_path_1e-16_ohm_m2": 18.2, "lowest_plasma_frequency_eV": 2.78, "highest_plasma_frequency_eV": 4.66, "resistivity_times_mean_free_path_along_best_axis_1e-16_ohm_m2": 10.6, "resistivity_times_mean_free_path_along_worst_axis_1e-16_ohm_m2": 28.5}, "ground_state": {"method": "r²SCAN", "program": "dft", "energy_above_hull_meV_per_atom": 7, "magnetic_order": "none"}, "notes_on_the_results": {"notes": ["The plasma frequency is 2.78 eV in the ab plane and 4.66 along c, with a root mean square of 3.52. On their own k-mesh, these sums have 0.45 states per eV and atom at the Fermi level.", "The resistivity times λ is 28.5 × 10⁻¹⁶ Ω m² in the ab plane and 10.6 along c, with a harmonic mean of 18.2."]}, "run_times": {"this_property": ["r²SCAN single point with band energies, 10 runs (20 atoms, 144 k-points): from 13 s (bands at 42 k-points) to 37 s (bands at 320 k-points) on 16 vCPUs, summing to 3.7 min.", "BoltzTraP2, band interpolation and Boltzmann transport, 5 runs (20 atoms, 9 bands): from 3 s (42 irreducible k-points) to 13 s (1,296 irreducible k-points) on 4 vCPUs (Intel Xeon), summing to 29 s.", "Together these used 61 vCPU-minutes."]}}